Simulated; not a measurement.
{"formula": "Na3Ti2VO6", "space_group": "P-1", "property": "electric field gradients and quadrupole couplings", "method": {"name": "r²SCAN+U (U = 1.4 eV on Ti and 1 eV on V)", "program": "dft", "known_error": "In our tests on 74 crystals, none a known magnet or with a U, 83 quadrupole couplings lay typically 10% from the measured ones, but small ones can be far off, and in four salts with nearly degenerate d orbitals Fe's Mössbauer splittings were mostly 1.6 to 3 times too large."}, "notes": ["The gradients are for atoms at rest. Vzz is the tensor's principal value of largest size. A coupling is the size of eQVzz/h, for the isotope's tabulated quadrupole moment Q (Stone, IAEA, INDC(NDS)-0833, 2021). A site's number counts its element's sites in the structure's order.", "The gradients are those of the magnetic state, whose order, uneven filling of the orbitals or slight distortion can give a site a gradient or an asymmetry that the structure's symmetry forbids. Where it makes a site's atoms differ, the largest is given. An NQR line leaves out the hyperfine field of that order, which would split it.", "The remaining notes are on the crystal's structure and ground state.", "In our tests on oxides, the gap in r²SCAN with a U missed measured ones by 0.5 eV on average, and was about as often too wide as too narrow.", "r²SCAN+U can choose the wrong magnetic order, or give one to a crystal that really has none.", "With a U, an order of the d orbitals can distort a crystal far more than it really does."], "caution": "Some of these results are doubtful; see the notes after them.", "values": {"sites": {"Na1": {"Vzz_1e21_V_per_m2": -1.11, "asymmetry": 0.18, "Vzz_axis": "at 52° to its shortest bond (to O)", "isotope": "23Na", "quadrupole_coupling_size_MHz": 2.79, "highest_NQR_line_MHz": 1.41}, "Na2": {"Vzz_1e21_V_per_m2": -1.25, "asymmetry": 0.77, "Vzz_axis": "at 45° to its shortest bond (to O)", "isotope": "23Na", "quadrupole_coupling_size_MHz": 3.14, "highest_NQR_line_MHz": 1.72}, "Na3": {"Vzz_1e21_V_per_m2": -1.2, "asymmetry": 0.24, "Vzz_axis": "at 25° to its shortest bond (to O)", "isotope": "23Na", "quadrupole_coupling_size_MHz": 3.02, "highest_NQR_line_MHz": 1.53}, "Ti1": {"Vzz_1e21_V_per_m2": 0.87, "asymmetry": 0.98, "isotope": "49Ti", "quadrupole_coupling_size_MHz": 5.21, "highest_NQR_line_MHz": 1.0}, "Ti2": {"Vzz_1e21_V_per_m2": 2.48, "asymmetry": 0.05, "isotope": "49Ti", "quadrupole_coupling_size_MHz": 14.8, "highest_NQR_line_MHz": 3.18}, "V": {"Vzz_1e21_V_per_m2": 1.32, "asymmetry": 0.18, "isotope": "51V", "quadrupole_coupling_size_MHz": 1.65, "highest_NQR_line_MHz": 0.353}, "O1": {"Vzz_1e21_V_per_m2": -1.01, "asymmetry": 0.89, "isotope": "17O", "quadrupole_coupling_size_MHz": 0.626, "highest_NQR_line_MHz": 0.168}, "O2": {"Vzz_1e21_V_per_m2": -0.49, "asymmetry": 0.18, "isotope": "17O", "quadrupole_coupling_size_MHz": 0.304, "highest_NQR_line_MHz": 0.091}, "O3": {"Vzz_1e21_V_per_m2": -1.21, "asymmetry": 0.64, "isotope": "17O", "quadrupole_coupling_size_MHz": 0.752, "highest_NQR_line_MHz": 0.211}, "O4": {"Vzz_1e21_V_per_m2": -1.22, "asymmetry": 0.81, "isotope": "17O", "quadrupole_coupling_size_MHz": 0.752, "highest_NQR_line_MHz": 0.205}, "O5": {"Vzz_1e21_V_per_m2": -0.62, "asymmetry": 0.92, "isotope": "17O", "quadrupole_coupling_size_MHz": 0.381, "highest_NQR_line_MHz": 0.102}, "O6": {"Vzz_1e21_V_per_m2": -1.51, "asymmetry": 0.17, "isotope": "17O", "quadrupole_coupling_size_MHz": 0.932, "highest_NQR_line_MHz": 0.278}}}, "structure": {"cell": {"a": 6.116, "b": 6.424, "c": 7.066, "alpha": 72.53, "beta": 77.51, "gamma": 89.98}, "sites": [["Na", "2i", 0.0818, 0.3288, 0.1726], ["Na", "2i", 0.2527, 0.9999, 0.4991], ["Na", "2i", 0.4173, 0.6652, 0.8264], ["Ti", "2i", 0.0788, 0.8216, 0.1754], ["Ti", "2i", 0.4168, 0.1714, 0.8269], ["V", "2i", 0.242, 0.5007, 0.4986], ["O", "2i", 0.0077, 0.7458, 0.4677], ["O", "2i", 0.1506, 0.9446, 0.8585], ["O", "2i", 0.1564, 0.3878, 0.8226], ["O", "2i", 0.319, 0.615, 0.1739], ["O", "2i", 0.3306, 0.0539, 0.1401], ["O", "2i", 0.4923, 0.2668, 0.53]], "relaxed_in": "r²SCAN+U (U = 1.4 eV on Ti and 1 eV on V)", "starting_structure": "a calculated one from the Alexandria database"}, "ground_state": {"method": "r²SCAN+U", "program": "dft", "energy_above_hull_meV_per_atom": 0, "magnetic_order": "antiferromagnetic", "kind_of_order_is_decided_in_this_method": false}, "notes_on_the_results": {"notes": ["Where the asymmetry is near 1, Vzz's sign and axis say little.", "The remaining notes are on the crystal's structure and ground state.", "The crystal's relaxation began in space group C2/m with 12 atoms in the primitive cell, and didn't keep that symmetry.", "The lowest calculated mixture of competing phases rests on the fitted energy of V, with which that metal's compounds are usually off by 0.1 eV for each of its atoms, and seldom by over 0.3. Alloys and other metal-rich compounds of V are left out in r²SCAN+U, and one of them might lower the mixture.", "Against the structure on which the magnetic orders were first compared, the lowest one's relaxation shifts atoms by up to 0.08 Å.", "The electrons with a U may settle in several states, and this is the lowest that a search found in this cell."]}, "run_times": {"this_property": ["r²SCAN+U single point with electric field gradients (48 atoms, 72 k-points, spin-polarised): 1.7 min on 16 vCPUs (Intel Xeon)."]}}